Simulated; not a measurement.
{"formula": "Ag2ScZr2S6", "space_group": "P-31m", "property": "optical response and colour of a metal", "method": {"name": "r²SCAN", "program": "dft", "known_error": "In our tests on 21 metals, its reflectance near 633 nm missed the measured one by 4 percentage points in the median, but by 19 to 28 in copper, TiN and AuAl₂, and in an earlier test by 38 in VN."}, "notes": ["The spectrum is that of independent particles, without local fields or spin–orbit coupling. The free electrons' damping isn't calculated, but taken as 0.1 eV. The transitions between bands are smeared by 0.1 eV, and their lifetimes, which would smooth peaks and dips, are left out.", "A reflectance is a flat surface's at normal incidence, and the colour is that of its mirror reflection in daylight. They and ε are means over polarisations. The film is free-standing and has that mean ε, and the sunlight is AM1.5G. The sphere is far smaller than the wavelength, and a value for a range is a mean over photon energy.", "The lowest plasmon is taken as the first energy at which ε₁ rises through zero with an ε₂ under 2, or under 5 if that zero is sharp. The strongest peak of energy loss can lie far higher."], "structure": {"cell": {"a": 6.363, "c": 6.481}, "sites": [["Ag", "2c", "1/3", "2/3", 0], ["Sc", "1b", 0, 0, 0.5], ["Zr", "2d", "1/3", "2/3", 0.5], ["S", "6k", 0.3317, 0, 0.2707]], "relaxed_in": "r²SCAN", "starting_structure": "a calculated one from the Alexandria database"}, "values": {"unscreened_plasma_energy_of_free_electrons_eV": 2.39, "least_unscreened_plasma_energy_over_polarisations_eV": 1.7, "polarisation_of_plasmon_and_onset": "across c", "lowest_plasmon_eV": 0.98, "interband_onset_eV": null, "width_of_clear_window_above_plasmon_eV": 0.82, "reflectance_percent": {"450 nm": 33, "550 nm": 34, "633 nm": 30, "650 nm": 29}, "permittivity_at_633_nm": {"ε1": 11, "ε2": 2.5}, "interband_ε2": {"0.5 eV": 4.4, "0.75 eV": 1.1, "1 eV": 0.34, "1.25 eV": 0.13, "1.5 eV": 0.39, "2 eV": 2.9, "3 eV": 7.6, "5 eV": 7.7}, "colour_CIELAB": {"L*": 64, "a*": -2, "b*": 0, "C*": 2}, "sunlight_absorbed_by_an_opaque_piece_percent": 71, "daylight_through_a_10_nm_film_percent": 49, "width_of_hyperbolic_range_eV": 0.25, "absorption_of_a_small_sphere_in_water_um2_per_um3": {"400 to 700 nm": 8.7, "700 to 1350 nm": 1.9}, "mean_interband_ε2_from_800_to_2500_nm": 0.83}, "ground_state": {"method": "r²SCAN", "program": "dft", "energy_above_hull_meV_per_atom": 78, "magnetic_order": "none"}, "notes_on_the_results": {"notes": ["The free electrons' plasma energy is 2.39 eV (2.7 across c and 1.7 along c). The plasmon is given for light polarised across c, where the crystal conducts best. With the transitions between bands, the lowest plasmon lies at 0.98 eV, where that polarisation's ε₁ rises through zero and ε₂, with the free electrons' part, is 1.2. By axis, the lowest plasmons are: 0.98 eV across c and none under 8 eV (a zero at 0.58 eV is too damped) along c.", "Up to 8 eV, the mean ε₂ of the transitions between bands has local peaks of 8.3 at 2.8 eV and 9.8 at 5.4 eV. For light polarised across c, the ε₂ of the transitions between bands is already over 1 at 0.3 eV, the lowest energy that is looked at, so no onset is given. But it falls under 1 higher up. Counting only energies below 5 eV, it stays there longest from 0.82 eV, and that stretch ends at 1.80 eV. It stays under 1 from the plasmon up to 1.80 eV, which is a clear window of 0.82 eV.", "Between 0.5 and 5 eV, a small sphere of it in water absorbs with its most prominent peak at 0.85 eV, where its cross-section for each volume is 29 μm² per μm³ and ε is −3.1 + 2.0i for the polarisation that absorbs most. The sphere's plasmon needs ε₁ near −3.5 and a small ε₂.", "From 0.65 eV to 0.90 eV the crystal is hyperbolic: ε₁ is negative for one polarisation and positive for another, and in both larger in size than ε₂. The loss matters least at 0.72 eV, where ε is −7.9 + 3.5i across c and 3.1 + 1.3i along c. Its lower end is set by the positive ε₁, and just beyond it ε is 1.6 + 1.7i along c. Its upper end is set by the negative ε₁, and just beyond it ε is −1.5 + 1.6i across c.", "The remaining notes are on the crystal's structure and ground state.", "The ground state's Fermi level lies about 0.5 eV above a gap of about 1.0 eV, with 1 electron between them for every 11 atoms."]}, "run_times": {"this_property": ["r²SCAN single point with independent-particle optics (11 atoms, 7×7×7 k-mesh, 138 bands, k·p interpolation between the k-points): 84 s on 4 vCPUs (Intel Xeon)."]}}